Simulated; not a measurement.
{"formula": "YBi3V4O16", "space_group": "C222", "property": "Pockels effect", "method": {"name": "r²SCAN perturbation theory for χ⁽²⁾, the Raman tensors, the Born charges and the vibrations at Γ, in a clamped cell at 0 K and at low optical frequency", "program": "The DFT code, with our own scripts for combining those by Veithen, Gonze and Ghosez's formula", "known_error": "In our tests on ten bulk crystals with gaps over 1.5 eV in r²SCAN, a main entry was typically 16% from the measured one and 0.6 to 1.3 times it, but three or four times off against films of AlN and GaN, and other entries were rougher."}, "notes": ["r is in Voigt's notation, with x, y and z along a, b and c. Symmetry gives the entries that aren't listed, and all change sign in the inverted crystal.", "Each largest value is over all polarisations of the light and directions of the field. The field's sense, which isn't given, is the one that makes r positive, and its parts' signs follow that.", "A field E changes the refractive index n by −n³rE/2.", "A direction in square brackets is a lattice vector's.", "The tests that give the known error had no compound of Bi.", "The values leave out spin–orbit coupling.", "The remaining notes are on the crystal's structure and ground state.", "With spin–orbit coupling a gap in r²SCAN is usually too narrow, so it needn't be nearer the real one than the gap without."], "structure": {"cell": {"a": 6.401, "b": 10.256, "c": 10.285}, "sites": [["Y", "2a", 0, 0, 0], ["Bi", "2c", 0.5, 0, 0.5], ["Bi", "4k", 0.25, 0.25, 0.2472], ["V", "2b", 0, 0.5, 0], ["V", "2d", 0, 0, 0.5], ["V", "4k", 0.25, 0.25, 0.7556], ["O", "8l", 0.0811, 0.1574, 0.8463], ["O", "8l", 0.0814, 0.3408, 0.6635], ["O", "8l", 0.17, 0.0911, 0.4093], ["O", "8l", 0.174, 0.4106, 0.0893]], "relaxed_in": "r²SCAN", "starting_structure": "a guess, made by putting other elements into another crystal's structure, and relaxing or resizing it with learned potentials"}, "values": {"largest_r_pm_per_V": 2.03, "largest_n3r_pm_per_V": 19.7, "largest_n3r_over_the_permittivity_along_the_field_pm_per_V": 0.5, "of_the_largest_r": {"light_polarised": "along [011]", "field": "along a", "electrons_part_pm_per_V": -0.32, "ions_part_pm_per_V": 2.35, "clamped_permittivity_along_the_field": 39.3, "vibrations_that_give_most": [{"frequency_cm-1": 90, "part_pm_per_V": 4.06, "kinetic_energy": "38% on Bi, 31% on Y, 19% on O and 12% on V"}, {"frequency_cm-1": 137, "part_pm_per_V": -0.76, "kinetic_energy": "58% on O, 21% on V and 17% on Bi"}]}, "r_pm_per_V": {"r41": -2.03, "r63": -0.36, "r52": -0.15}, "electrons_parts_pm_per_V": {"r41": 0.32, "r63": 0.25, "r52": 0.25}, "ions_parts_pm_per_V": {"r41": -2.35, "r63": -0.61, "r52": -0.39}, "refractive_indices_for_light_polarised": {"along a": 2.423, "along b": 2.133, "along c": 2.131}}, "ground_state": {"method": "r²SCAN", "program": "dft", "energy_above_hull_meV_per_atom": 3, "magnetic_order": "none"}, "notes_on_the_results": {"notes": ["The electrons' response keeps r²SCAN's own gap, which is about 3.1 eV on its k-mesh, though a mesh can miss the band edges. The cell is clamped, as above its acoustic resonances, so the part that a piezoelectric strain adds is left out.", "An assumed error of 0.06 eV/Å² in the force constants could change the largest r by about 0.24 pm/V.", "The product n³r is largest for about the same light and field as r.", "The ratio of n³r to the clamped permittivity along the field is largest for about the same light and field as r.", "The remaining notes are on the crystal's structure and ground state.", "Without spin–orbit coupling, a wide gap in r²SCAN of an oxide of Bi is typically within about 10% of the measured edge of absorption."]}, "run_times": {"this_property": ["r²SCAN DFPT Raman tensors and χ⁽²⁾ with their ground state (24 atoms, 18 k-points, 48-point k-mesh for the density and further k-points of its own for the field's response): 5.8 min on 16 vCPUs (Intel Xeon).", "r²SCAN DFPT Γ-point phonons, permittivity and Born charges with their ground state (24 atoms, 32 k-points, further k-points of its own for the field's response): 92 s on 16 vCPUs (Intel Xeon).", "Together these used 2.0 vCPU-hours."]}}